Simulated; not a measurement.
{"formula": "ZnRh2O4", "space_group": "Fd-3m", "property": "Raman spectrum", "method": {"name": "harmonic modes at Γ, from force constants, Born charges and Raman tensors by perturbation theory in r²SCAN, with Placzek's formula for a powder's areas at 532 nm and 300 K, off resonance", "program": "The DFT code, with our own scripts for the modes, their symmetries and their areas", "known_error": "In our tests on 40 insulators, half of 110 measured Raman lines were met within 1.4%, and nine in ten within 7%; the line of largest area was the one that is measured strongest in 8 of 10 crystals (whose spectra we took from memory), and no efficiency was set against a measured one."}, "notes": ["Strongest means of largest area. Widths aren't calculated, and a narrow line may stand taller.", "Only a few kinds of bond are examined in naming a mode's motion, so it may also stretch others.", "The remaining notes are on the crystal's structure and ground state.", "The gap of an oxide of Zn, Cd, In or tetravalent Sn in r²SCAN is often half the real one."], "caution": "Some of these results are doubtful; see the notes after them.", "structure": {"origin_choice": 2, "cell": {"a": 8.521}, "sites": [["Zn", "8a", 0.125, 0.125, 0.125], ["Rh", "16d", 0.5, 0.5, 0.5], ["O", "32e", 0.2599, 0.2599, 0.2599]], "relaxed_in": "r²SCAN", "starting_structure": "a measured one from the Crystallography Open Database"}, "values": {"lines_allowed_by_symmetry": 5, "strongest_line_cm-1": 484, "strongest_line_percent_of_area": 55, "strongest_line_efficiency_1e-9_per_cm_per_sr": 1300, "total_efficiency_1e-9_per_cm_per_sr": 2400, "lines": [{"frequency_cm-1": 170, "symmetry": "T2g", "area_percent_of_strongest": 1, "kinetic_energy_and_motion": "Zn 96%"}, {"frequency_cm-1": 484, "symmetry": "Eg", "area_percent_of_strongest": 100, "kinetic_energy_and_motion": "O 100%; stretches Rh–O"}, {"frequency_cm-1": 499, "symmetry": "T2g", "area_percent_of_strongest": 56, "kinetic_energy_and_motion": "O 97%; stretches Rh–O and Zn–O"}, {"frequency_cm-1": 559, "symmetry": "T2g", "area_percent_of_strongest": 7, "kinetic_energy_and_motion": "O 99%; stretches Rh–O"}, {"frequency_cm-1": 619, "symmetry": "A1g", "area_percent_of_strongest": 17, "kinetic_energy_and_motion": "O 100%; stretches Zn–O and Rh–O"}], "optical_modes_by_where_symmetry_allows_them": {"Raman": "A1g + Eg + 3T2g", "infrared": "4T1u", "neither Raman nor infrared": "2A2u + 2Eu + T1g + 2T2u"}, "mean_electronic_permittivity": 7.17}, "ground_state": {"method": "r²SCAN", "program": "dft", "energy_above_hull_meV_per_atom": 0, "magnetic_order": "none"}, "notes_on_the_results": {"notes": ["With a least direct gap of only 1.39 eV in r²SCAN, the Raman strengths are rough, and in our test a gap of 1.2 eV gave ZnO the wrong strongest line. They grow fast as a gap narrows, so any error in the gap shows in them, and a laser of 2.33 eV that is near the real gap, or above it, gives other strengths, by resonance.", "A separate calculation of its harmonic spectrum, by frozen waves, found no imaginary mode at its own wavevectors."]}, "run_times": {"this_property": ["r²SCAN DFPT Γ-point phonons, permittivity and Born charges with their ground state (14 atoms, 5×5×5 k-mesh, further k-points of its own for the field's response): 37 s on 16 vCPUs (AMD EPYC).", "r²SCAN DFPT Raman tensors and χ⁽²⁾ with their ground state (14 atoms, 4×4×4 k-mesh, 5×5×5 k-mesh for the density and further k-points of its own for the field's response): 39 s on 16 vCPUs (AMD EPYC).", "Together these used 20 vCPU-minutes."]}}